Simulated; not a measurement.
{"formula": "V4Pt2CN", "space_group": "P-3m1", "property": "optical response and colour of a metal", "method": {"name": "r²SCAN", "program": "dft", "known_error": "In our tests on 21 metals, its reflectance near 633 nm missed the measured one by 4 percentage points in the median, but by 19 to 28 in copper, TiN and AuAl₂, and in an earlier test by 38 in VN."}, "notes": ["The spectrum is that of independent particles, without local fields or spin–orbit coupling. The free electrons' damping isn't calculated, but taken as 0.1 eV. The transitions between bands are smeared by 0.1 eV, and their lifetimes, which would smooth peaks and dips, are left out.", "A reflectance is a flat surface's at normal incidence, and the colour is that of its mirror reflection in daylight. They and ε are means over polarisations. The film is free-standing and has that mean ε, and the sunlight is AM1.5G. The sphere is far smaller than the wavelength, and a value for a range is a mean over photon energy. The dip is the lowest clear local minimum from 390 to 750 nm, and its place is only rough.", "These are the figures of the magnetic order that is given, and can change much with that order. The plasma energy and colour can be far off if the moments are false.", "The lowest plasmon is taken as the first energy at which ε₁ rises through zero with an ε₂ under 2, or under 5 if that zero is sharp. The strongest peak of energy loss can lie far higher. Over 8 eV ε₁ often grazes zero, so the plasmon can be many eV wide, and another zero could have counted. Its energy hasn't been tested against measurement."], "caution": "The crystal's structure or ground state is in some doubt; see the notes after the results.", "values": {"unscreened_plasma_energy_of_free_electrons_eV": 4.51, "least_unscreened_plasma_energy_over_polarisations_eV": 2.75, "polarisation_of_plasmon_and_onset": "across c", "lowest_plasmon_eV": 11.84, "interband_onset_eV": null, "reflectance_percent": {"450 nm": 58, "550 nm": 66, "633 nm": 67, "650 nm": 65}, "permittivity_at_633_nm": {"ε1": -6.1, "ε2": 40}, "dip_in_reflectance": {"wavelength_nm": 720, "reflectance_percent": 60}, "interband_ε2": {"0.5 eV": 82, "0.75 eV": 51, "1 eV": 45, "1.25 eV": 37, "1.5 eV": 35, "2 eV": 38, "3 eV": 15, "5 eV": 11}, "plasmonic_quality_−ε1/ε2_at_633_nm": 0.15, "colour_CIELAB": {"L*": 85, "a*": 0, "b*": 6, "C*": 6}, "sunlight_absorbed_by_an_opaque_piece_percent": 35, "daylight_through_a_10_nm_film_percent": 15, "width_of_hyperbolic_range_eV": 0.0, "absorption_of_a_small_sphere_in_water_um2_per_um3": {"400 to 700 nm": 12, "700 to 1350 nm": 3.8}, "mean_interband_ε2_from_800_to_2500_nm": 47}, "structure": {"cell": {"a": 2.88, "c": 12.966}, "sites": [["V", "2d", "1/3", "2/3", 0.0852], ["V", "2d", "1/3", "2/3", 0.4175], ["Pt", "2d", "1/3", "2/3", 0.7485], ["C", "1a", 0, 0, 0], ["N", "1b", 0, 0, 0.5]], "relaxed_in": "r²SCAN", "starting_structure": "a calculated one, made by putting other elements into a structure from the Materials Project or the Crystallography Open Database and relaxing it with the learned potential PET-OMat"}, "ground_state": {"method": "r²SCAN", "program": "dft", "energy_above_hull_meV_per_atom": 46, "magnetic_order": "antiferromagnetic", "kind_of_order_is_decided_in_this_method": false}, "notes_on_the_results": {"notes": ["The free electrons' plasma energy is 4.51 eV (5.2 across c and 2.7 along c). The plasmon is given for light polarised across c, where the crystal conducts best. That polarisation's ε₁ first rises through zero at 1.60 eV, but with an ε₂ of 32 that is too damped to count as a plasmon. The lowest zero that is sharp, or has little loss, is the plasmon at 11.84 eV.", "For light polarised across c, the ε₂ of the transitions between bands is already over 1 at 0.3 eV, the lowest energy that is looked at, so no onset is given. A clear window, in which it stays under 1 just above the plasmon, is looked for only where the plasmon lies under 5 eV.", "At 633 nm, depending on the polarisation, it reflects 66% across c and 69% along c, a contrast of 3 points.", "The absorption of a small sphere of it in water has no strong, clear peak between 0.5 and 5 eV, but rises to 52 μm² per μm³ by 5 eV. The sphere's plasmon needs ε₁ near −3.5 and a small ε₂.", "From 4.03 eV to 4.76 eV, ε₁ is negative for one polarisation and positive for another, and that is the widest of several such stretches. But to count as hyperbolic it has to be larger in size than ε₂ in both, and no such range is 0.05 eV wide. Within that stretch it comes nearest at 4.52 eV, where ε is −3.0 + 11i across c and 2.4 + 13i along c.", "The remaining notes are on the crystal's structure and ground state.", "The magnetic order is undecided, since the lowest states are too close to rank with confidence. DFT often gives a metal weak moments that the real one lacks, so this one's may not be real."]}, "run_times": {"this_property": ["r²SCAN single point with independent-particle optics (8 atoms, 972 k-points, 113 bands, k·p interpolation between the k-points, spin-polarised): 3.2 min on 4 vCPUs (AMD EPYC)."]}}